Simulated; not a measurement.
{"formula": "BaMn2Sb2", "space_group": "I4/mmm", "property": "sound speeds, the Debye temperature, and rough estimates of the thermal conductivity", "method": {"name": "Christoffel's equation for sound, starting from the crystal as relaxed in vdW-DF3-opt2", "program": "VASP 6.6.1", "run_in": "vdW-DF3-opt2", "by_quantity": ["Debye temperature, longitudinal speed of sound, transverse speed of sound: vdW-DF3-opt2, from the elastic constants"], "in_general": "The elastic constants, from strained cells in the ground state's own method, give the speeds and the Debye temperature. Cahill's model gives the conductivity of a glass, and Slack's formula a rough one for the crystal, with no scattering calculated and the anharmonicity guessed from Poisson's ratio. In our test on 51 measured crystals, with r²SCAN's elastic constants, Slack's was typically off by a factor of 2.6, either way. The ground state's own program gives the stresses. Our own scripts fit the elastic constants to them, and apply the published formulas."}, "structure": {"cell": {"a": 4.326, "c": 13.917}, "sites": [["Ba", "2a", 0, 0, 0], ["Mn", "4d", 0, 0.5, 0.25], ["Sb", "4e", 0, 0, 0.3635]], "relaxed_in": "vdW-DF3-opt2", "starting_structure": "a calculated one from the Materials Project"}, "values": {"longitudinal_sound_speed_of_a_polycrystal_in_km/s": 3.37, "shear_sound_speed_of_a_polycrystal_in_km/s": 1.84, "Debye_mean_of_the_sound_speeds_in_km/s": 2.04, "highest_sound_speed_in_any_direction_in_km/s": 3.57, "lowest_sound_speed_in_any_direction_in_km/s": 1.51, "acoustic_impedance_of_a_polycrystal_in_MRayl": 21.1, "Debye_temperature_from_the_elastic_constants_in_K": 205, "least_lattice_thermal_conductivity_at_300_K_by_Cahill's_model_in_W/(m_K)": 0.43, "lattice_thermal_conductivity_at_300_K_by_Slack's_formula_in_W/(m_K)": null}, "notes_on_the_results": {"notes": ["Sound, from the elastic constants by VASP's vdW-DF3-opt2: in a polycrystal 3.37 km/s lengthwise and 1.84 in shear, from a bulk modulus of 43.1 GPa, a shear modulus of 21.2 GPa and a density of 6.26 g/cm³. Its acoustic impedance is 21.1 MRayl.", "The three waves' speeds in km/s are 3.57, 1.98 and 1.90 along a; 2.91, 1.90 and 1.90 along c. Over all directions they range from 1.51 to 3.57.", "Debye temperature: 205 K, from a mean speed of 2.04 km/s, which is over the single crystal's directions and weights the slowest waves most.", "Cahill's model gives 0.43 W/(m K) at 300 K for the conductivity that its lattice would have as a glass, which is roughly the least that it could have.", "In vdW-DF3-opt2 it is a metal, whose electrons carry and scatter heat, so Slack's estimate is left out."]}, "run_times": {"this_calculation": ["The learned potential PET-OMat, finite-difference Hessian to precondition DFT's relaxation, 5 runs (5 atoms): 9 to 11 s each on 4 vCPUs (AMD EPYC), summing to 51 s.", "VASP, vdW-DF3-opt2 relaxation in a fixed cell for the elastic constants, 5 runs (5 atoms, 16×16×16 k-mesh, spin-polarised): from 11 min (2 steps) to 3.2 h (4 steps) on 16 vCPUs, summing to 8.9 h.", "Together these used 142 vCPU-hours."]}}